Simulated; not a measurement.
{"what": "The least recoil energy that knocks AlBr off a surface, as in sputtering and in the ion step of plasma atomic layer etching", "surface": "bare Al(110), then modified (added Br: 4 in the cell, or 4.4 per nm²)", "kick": "It's given to the group AlBr, led by its Al, with ligands that it shared with its neighbours, along the outward normal. All its atoms get the same velocity, whereas a real collision usually hits one. Of a recoil of the Al alone, only 25% would be the motion of the group as a whole, so its threshold could be quite different.", "series": "Other records change the material, its ending, the modifier, its coverage, the kicked atoms or the angle.", "method": "Born–Oppenheimer molecular dynamics in plane-wave PAW DFT, with r²SCAN in VASP, a cutoff of 400 eV and no dipole correction. It has a shifted 2×2 mesh, Gaussian smearing of 0.2 eV, whose free energy it follows, and the PAW files Al and Br.", "search": "The kicked atoms are given one common velocity, and the rest start still, at 0 K. Velocity Verlet moves them on VASP's forces, with no thermostat and a time step that keeps each move under about 0.1 Å. As bonds stretch, the electrons are solved again from spin-polarised starts, and a lower state is taken. A trial near the threshold then goes back to about where that state became the lower. The energy that it still gains is added to the outward motion of the kicked atoms and their ligands. A trial ends once the leading atom has turned back, or has come clear, with whatever it carries, by 2.5 Å more than the covalent radii's sum and at least 4 Å, or by 0.8 Å less once it's over the whole slab and pulled by under 0.2 eV/Å. One that does neither in 1.6 ps or 700 steps, or that nears the slab's next image, counts as not leaving. One that is clear counts as leaving if it has energy to spare. That is its kinetic energy along the normal, less the binding that remains and the numerical drift of the total energy, of which a hot molecule, or one with atoms that weren't kicked, is charged only its rise's share. The binding comes from the slab and the fragment calculated apart, each neutral and as it stands. Kicks are tried until one that takes it off and one that doesn't lie within 6%. That assumes that a stronger kick never does less, which can fail where the atom runs into others or can take them with it. Where that seemed likely, a weaker kick was tried too.", "limits": "This is one site and one direction, and counts only the first flight. What leaves is taken to be neutral, and the electrons stay in their lowest state that was found. Their total spin is free to change, which a real flight may be too quick for, and would then cost more. There are no vibrations, which would spread the threshold, and no spin–orbit coupling, which would lower it for a heavy open-shell atom. It isn't the ion energy at which sputtering begins, since an ion passes on only part of its energy, and that has to be turned outwards.", "check_against_measurements": "Three thresholds in r²SCAN were checked against electron-beam damage. A threshold's largest part is the energy to free an atom, which was checked by 24 elements' cohesive energies, without zero-point or spin–orbit terms. In r²SCAN those are a mean of 0.36 eV (6%) off, and the differences between elements 0.51 eV (25%), of which 94% have the right sign. The three thresholds meet the marks that were set beforehand, but those differences miss theirs, of 20%, so a comparison between elemental solids is rough. Al's own cohesive energy is 3.61 eV, 6.5% over the measured one (Kittel, 2005). Its bonds to other elements weren't checked.", "slab": "Al₆₄Br₄, over 90 Å². The slab was cut from the bulk crystal, with 8 atomic layers. The lowest 3 are held at the bulk's places. The modified layer is the lowest, in r²SCAN+rVV10 in our DFT code, of those that learned potentials proposed after 7,105 trial structures. A plasma leaves a layer that is less ordered, and often thicker. Its lattice is r²SCAN+rVV10's, from our DFT code. Its free atoms were relaxed in r²SCAN in VASP, to a largest force of 0.04 eV/Å.", "threshold_in_r²SCAN": {"eV": 2.82, "between_eV": [2.765, 2.917], "found": "where the spare energy vanishes, by interpolation", "the_Al_leaves_just_above_it_as": "AlBr", "ratio_to_the_frozen_removal_energy": 1.06}, "the_kicked_atoms": {"about": "In r²SCAN, before the kick. Bonds are judged by distance, up to 1.25 times the covalent radii's sum, but none is counted between a compound's cations, and only one for an H on a non-metal. Bader's charges scatter by about 0.1 e between like atoms.", "kicked_mass_Da": 106.9, "depth_of_the_Al_under_the_highest_atom_Å": 2.4, "bonds_to_the_rest_Å": {"Al–Al": [2.74, 2.76, 2.76, 2.8, 2.8, 2.81, 2.84], "Br–Al": [2.53]}, "bonds_within_the_group_Å": {"Al–Br": [2.52]}, "Bader_charges_e": {"the_kicked_Al": 0.34, "the_whole_group": -0.46, "mean_of_the_atoms_that_hold_it": {"Al": 0.08}}}, "frozen_removal_energy": {"about": "The energy to take the kicked atoms far away with every atom frozen, theirs and the slab's, as single points on the r²SCAN structure. The slab and the free atoms are each neutral, and each the lowest that a few starting spins led to. The other methods start from r²SCAN's electronic states, and only rVV10 has long-range dispersion. Nothing relaxes, so it's more than a desorption energy.", "eV": {"r²SCAN": 2.65, "r²SCAN+rVV10": 2.96, "PBEsol": 2.76, "RPBE": 1.84}, "the_methods": "agree that it costs energy", "spread_eV": 1.12, "spread_%_of_r²SCAN's": 42.4, "moments_in_r²SCAN_μB": {"free AlBr": 0, "the slab that is left": 0.08}}, "trials_in_r²SCAN": [{"kick_eV": 2.765, "outcome": "AlBr comes clear, but would fall back", "after_fs": 370, "steps_calculated": 97, "highest_rise_of_the_group's_centre_Å": 3.66, "kinetic_energy_along_the_normal_eV": 0.05, "binding_that_remains_eV": 0.13, "spare_eV": -0.04, "drift_of_the_total_energy_%_of_the_kick": -1.1}, {"kick_eV": 2.917, "outcome": "AlBr leaves", "after_fs": 355, "steps_calculated": 93, "highest_rise_of_the_group's_centre_Å": 3.93, "kinetic_energy_along_the_normal_eV": 0.14, "binding_that_remains_eV": 0.09, "spare_eV": 0.08, "drift_of_the_total_energy_%_of_the_kick": -0.8}, {"kick_eV": 3.263, "outcome": "AlBr leaves", "after_fs": 319, "steps_calculated": 84, "highest_rise_of_the_group's_centre_Å": 4.31, "kinetic_energy_along_the_normal_eV": 0.39, "binding_that_remains_eV": 0.06, "spare_eV": 0.36, "drift_of_the_total_energy_%_of_the_kick": -1.1}, {"kick_eV": 4.011, "outcome": "AlBr leaves", "after_fs": 249, "steps_calculated": 67, "highest_rise_of_the_group's_centre_Å": 4.52, "kinetic_energy_along_the_normal_eV": 1.05, "binding_that_remains_eV": 0.08, "spare_eV": 1.0, "drift_of_the_total_energy_%_of_the_kick": -0.7}], "the_slowest_flight_that_left": {"about": "In r²SCAN, after the kick of 2.917 eV. The rise, the kinetic energy and the pull are along the normal, for the centre of mass of the kicked atoms with any ligands that hung on them, less any that have broken away. Their moment is that within the PAW spheres, which hold only part of it.", "columns": ["fs", "rise_Å", "kinetic_energy_eV", "the_cell's_potential_energy_eV", "pull_back_eV_per_Å", "moment_μB"], "rows": [[23.44, 0.52, 2.45, 0.44, 1.32, 0.0], [50.71, 1.05, 1.77, 0.99, 1.14, 0.0], [77.98, 1.5, 1.32, 1.31, 0.87, 0.0], [116.94, 2.05, 0.89, 1.67, 0.72, 0.0], [159.8, 2.54, 0.59, 1.99, 0.48, 0.0], [210.44, 3.01, 0.39, 2.05, 0.34, 0.0], [280.56, 3.52, 0.21, 2.44, 0.29, 0.0]], "hardest_pull_eV_per_Å": 1.36, "at_a_rise_of_Å": 0.68, "as_AlBr_comes_clear": {"angle_from_the_normal_deg": 10, "kinetic_energy_of_its_sideways_motion_eV": 0.0, "kinetic_energy_of_its_rotation_and_vibration_eV": 0.07, "kinetic_energy_of_the_slab_eV": 0.24, "largest_move_of_an_atom_of_the_slab_Å": 0.2}}, "tests_of_the_method": {"The frozen removal energy in r²SCAN on a shifted 3×4 mesh": {"eV": 2.71, "difference_eV": 0.06, "difference_%": 2.3}}, "structure": {"about": "In Å, with atoms counted from 0.", "cell": [[11.281, 0.0, 0.0], [0.0, 7.977, 0.0], [0.0, 0.0, 26.2]], "symbols": ["Al", "Al", "Al", "Al", "Al", "Al", "Al", "Al", "Al", "Al", "Al", "Al", "Al", "Al", "Al", "Al", "Al", "Al", "Al", "Al", "Al", "Al", "Al", "Al", "Al", "Al", "Al", "Al", "Al", "Al", "Al", "Al", "Al", "Al", "Al", "Al", "Al", "Al", "Al", "Al", "Al", "Al", "Al", "Al", "Al", "Al", "Al", "Al", "Al", "Al", "Al", "Al", "Al", "Al", "Al", "Al", "Al", "Al", "Al", "Al", "Al", "Al", "Al", "Al", "Br", "Br", "Br", "Br"], "positions": [[1.41, 1.994, 2.0], [1.41, 5.983, 2.0], [4.23, 1.994, 2.0], [4.23, 5.983, 2.0], [7.051, 1.994, 2.0], [7.051, 5.983, 2.0], [9.871, 1.994, 2.0], [9.871, 5.983, 2.0], [2.82, 3.988, 3.41], [2.82, 0.0, 3.41], [5.64, 3.988, 3.41], [5.64, 0.0, 3.41], [8.461, 3.988, 3.41], [8.461, 0.0, 3.41], [0.0, 3.988, 3.41], [0.0, 0.0, 3.41], [4.23, 5.983, 4.82], [4.23, 1.994, 4.82], [7.051, 5.983, 4.82], [7.051, 1.994, 4.82], [9.871, 5.983, 4.82], [9.871, 1.994, 4.82], [1.41, 5.983, 4.82], [1.41, 1.994, 4.82], [5.642, 0.0, 6.236], [5.638, 3.988, 6.236], [8.449, 0.0, 6.25], [8.446, 3.988, 6.239], [-0.009, 0.0, 6.243], [0.009, 3.988, 6.243], [2.834, 0.0, 6.24], [2.831, 3.988, 6.251], [7.044, 1.993, 7.729], [7.044, 5.983, 7.729], [9.861, 1.991, 7.707], [9.86, 5.986, 7.707], [1.42, 1.997, 7.707], [1.42, 5.979, 7.707], [4.237, 1.995, 7.729], [4.237, 5.981, 7.729], [8.441, 3.988, 9.119], [8.461, 0.0, 9.148], [-0.008, 3.988, 9.094], [0.007, -0.001, 9.094], [2.819, 3.988, 9.148], [2.839, -0.001, 9.119], [5.673, 3.988, 9.136], [5.607, 0.0, 9.136], [9.873, 5.992, 10.609], [9.873, 1.984, 10.609], [1.406, 5.972, 10.609], [1.406, 2.004, 10.609], [4.217, 5.953, 10.632], [4.217, 2.023, 10.631], [7.061, 6.011, 10.631], [7.062, 1.965, 10.631], [0.009, -0.001, 11.889], [-0.011, 3.988, 11.89], [2.852, 0.0, 11.926], [2.812, 3.987, 12.01], [5.592, 0.0, 11.869], [5.688, 3.988, 11.869], [8.467, -0.001, 12.009], [8.428, 3.988, 11.927], [-1.413, 3.989, 14.0], [8.541, 0.001, 14.323], [1.415, 7.975, 13.998], [2.74, 3.989, 14.324]], "held_atoms": [0, 1, 2, 3, 4, 5, 6, 7, 8, 9, 10, 11, 12, 13, 14, 15, 16, 17, 18, 19, 20, 21, 22, 23], "kicked_atoms": [58, 66], "direction_of_the_kick": [0, 0, 1], "moves_of_over_0.2_Å_by_the_end_of_the_trial_at_2.917_eV": {"Al 58": [-2.19, -0.01, 4.48], "Br 64": [-0.19, 0.0, 0.07], "Br 66": [1.15, 0.0, 3.74]}}, "run_times": ["r²SCAN relaxation in VASP (68 atoms): 1,147 s on 32 vCPUs (AMD EPYC).", "single point in VASP (r²SCAN), 8 runs (66 to 68 atoms): 177 to 1,186 s each on 32 vCPUs (AMD EPYC, Intel Xeon).", "single points of a free atom or molecule in VASP, in several spin states (r²SCAN), 5 runs (2 atoms): 40 to 267 s each on 16 vCPUs (AMD EPYC, Intel Xeon).", "a leg of a r²SCAN trajectory in VASP, 5 runs (68 atoms): 740 to 4,557 s each on 32 vCPUs (AMD EPYC, Intel Xeon).", "single points in VASP (r²SCAN, r²SCAN+rVV10, PBEsol, RPBE), 2 runs (66 to 68 atoms): 211 to 226 s each on 32 vCPUs (Intel Xeon).", "single points of a free atom or molecule in VASP, in several spin states (r²SCAN, r²SCAN+rVV10, PBEsol, RPBE) (2 atoms): 84 s on 16 vCPUs (AMD EPYC).", "r²SCAN single point in VASP, with Bader's charges by critic2 (68 atoms): 179 s on 32 vCPUs (AMD EPYC)."]}